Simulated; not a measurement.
{"formula": "Ti3GeO8", "space_group": "C222", "property": "Pockels effect", "method": {"name": "r²SCAN perturbation theory for χ⁽²⁾, the Raman tensors, the Born charges and the vibrations at Γ, in a clamped cell at 0 K and at low optical frequency", "program": "The DFT code, with our own scripts for combining those by Veithen, Gonze and Ghosez's formula", "known_error": "In our tests on ten bulk crystals with gaps over 1.5 eV in r²SCAN, a main entry was typically 16% from the measured one and 0.6 to 1.3 times it, but three or four times off against films of AlN and GaN, and other entries were rougher."}, "notes": ["r is in Voigt's notation, with x, y and z along a, b and c. Symmetry gives the entries that aren't listed, and all change sign in the inverted crystal.", "Each largest value is over all polarisations of the light and directions of the field. The field's sense, which isn't given, is the one that makes r positive, and its parts' signs follow that.", "A field E changes the refractive index n by −n³rE/2.", "The remaining notes are on the crystal's structure and ground state.", "The gap in r²SCAN is typically 20 to 30% too narrow, by our tests."], "values": {"largest_r_pm_per_V": 6.55, "largest_n3r_pm_per_V": 82.3, "largest_n3r_over_the_permittivity_along_the_field_pm_per_V": 2.88, "of_the_largest_r": {"light_polarised": "at θ = 90° from z and φ = 45° from x", "field": "along c", "electrons_part_pm_per_V": 0.92, "ions_part_pm_per_V": 5.62, "clamped_permittivity_along_the_field": 28.8, "vibrations_that_give_most": [{"frequency_cm-1": 289, "part_pm_per_V": 2.42, "kinetic_energy": "69% on O and 26% on Ti"}, {"frequency_cm-1": 176, "part_pm_per_V": 1.2, "kinetic_energy": "63% on Ti, 26% on Ge and 11% on O"}, {"frequency_cm-1": 505, "part_pm_per_V": 1.18, "kinetic_energy": "90% on O"}]}, "of_the_largest_n3r_over_the_permittivity": {"light_polarised": "at θ = 73° from z and φ = 44° from x", "field": "at θ = 30° from z and φ = 63° from x", "refractive_index": 2.327, "r_pm_per_V": 6.26, "electrons_part_pm_per_V": 0.98, "ions_part_pm_per_V": 5.29, "clamped_permittivity_along_the_field": 27.4, "vibrations_that_give_most": [{"frequency_cm-1": 289, "part_pm_per_V": 1.9, "kinetic_energy": "69% on O and 26% on Ti"}, {"frequency_cm-1": 176, "part_pm_per_V": 0.95, "kinetic_energy": "63% on Ti, 26% on Ge and 11% on O"}]}, "r_pm_per_V": {"r63": -6.55, "r41": -5.27, "r52": -3.48}, "electrons_parts_pm_per_V": {"r63": -0.92, "r41": -0.93, "r52": -0.91}, "ions_parts_pm_per_V": {"r63": -5.62, "r41": -4.34, "r52": -2.58}, "refractive_indices_for_light_polarised": {"along a": 2.336, "along b": 2.315, "along c": 2.335}}, "structure": {"cell": {"a": 5.296, "b": 9.565, "c": 5.297}, "sites": [["Ti", "2a", 0, 0, 0], ["Ti", "4k", 0.25, 0.25, 0.7498], ["Ge", "2c", 0.5, 0, 0.5], ["O", "4g", 0, 0.2047, 0], ["O", "4h", 0, 0.301, 0.5], ["O", "8l", 0.2472, 0.4593, 0.7456]], "relaxed_in": "r²SCAN", "starting_structure": "a calculated one from the Alexandria database"}, "ground_state": {"method": "r²SCAN", "program": "dft", "energy_above_hull_meV_per_atom": 30, "magnetic_order": "none"}, "notes_on_the_results": {"notes": ["The electrons' response keeps r²SCAN's own gap, which is about 2.8 eV on its k-mesh, though a mesh can miss the band edges. The cell is clamped, as above its acoustic resonances, so the part that a piezoelectric strain adds is left out.", "The product n³r is largest for about the same light and field as r."]}, "run_times": {"this_property": ["r²SCAN DFPT Raman tensors and χ⁽²⁾ with their ground state (12 atoms, 5×5×5 k-mesh, further k-points of its own for the field's response): 33 s on 16 vCPUs (AMD EPYC).", "r²SCAN DFPT Γ-point phonons, permittivity and Born charges with their ground state (12 atoms, 5×5×5 k-mesh, further k-points of its own for the field's response): 3.0 min on 4 vCPUs (Intel Xeon Platinum 8488C).", "Together these used 21 vCPU-minutes."]}}